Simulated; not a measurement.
{"formula": "Cs2Tl2MnCl6", "space_group": "C2/m", "property": "Bader charges", "method": {"name": "r²SCAN+U+rVV10 (U = 1.7 eV on Mn), with Bader's analysis of the density", "program": "our DFT code", "known_error": "In our tests on over 100 crystals, our DFT code's and VASP's mean charges of an element differed by 0.01 e in the median, and by about 0.3 e at most, in perchlorates, where our DFT code's match a calculation with all the electrons."}, "notes": ["A Bader charge is not an oxidation state: in a salt it's usually smaller, and in an alloy it also counts how the atoms share the space.", "Our own script averages the atoms' charges, and gives any maximum of the density on a bond between two like atoms of a non-metal or metalloid to those atoms.", "The values leave out spin–orbit coupling.", "The remaining notes are on the crystal's structure and ground state.", "In our tests on five chlorides and bromides, the gap in r²SCAN with a U was up to 1.5 eV too narrow.", "With spin–orbit coupling a gap in r²SCAN+U+rVV10 is usually too narrow, so it needn't be nearer the real one than the gap without.", "r²SCAN+U+rVV10 can choose the wrong magnetic order, or give one to a crystal that really has none."], "caution": "The crystal's structure or ground state is in some doubt; see the notes after the results.", "values": {"mean_charges_e": {"Cs": 0.86, "Tl": 0.72, "Mn": 1.46, "Cl": -0.77}, "mean_basin_volumes_Å3": {"Cs": 37.3, "Tl": 33.3, "Mn": 11.6, "Cl": 32.4}}, "structure": {"cell": {"a": 8.546, "b": 13.3, "c": 6.953, "beta": 111.72}, "sites": [["Cs", "4g", 0, 0.3478, 0], ["Tl", "4h", 0, 0.1806, 0.5], ["Mn", "2a", 0, 0, 0], ["Cl", "4i", 0.1643, 0, 0.7569], ["Cl", "8j", 0.2026, 0.1352, 0.2231]], "relaxed_in": "r²SCAN+U+rVV10 (U = 1.7 eV on Mn)", "starting_structure": "a calculated one from the Alexandria database"}, "ground_state": {"method": "r²SCAN+U+rVV10", "program": "our DFT code", "energy_above_hull_meV_per_atom": 90, "magnetic_order": "ferromagnetic", "kind_of_order_is_decided_in_this_method": false}, "notes_on_the_results": {"notes": ["The basins leave out 5% of the cell, where the density is under 0.001 electrons per bohr³.", "The remaining notes are on the crystal's structure and ground state.", "The magnetic order is undecided, since the lowest states are too close to rank with confidence."]}, "run_times": {"this_property": ["Our DFT code, r²SCAN+U+rVV10 single point with Bader charges (11 atoms, 120 k-points, spin-polarised): 47 s on 16 vCPUs (Intel Xeon)."]}}